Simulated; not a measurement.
{"formula": "PrFeGe3", "space_group": "I4mm", "property": "surface energy and work function", "of": {"face": "(1 1 0)", "terminations": ["2 Ge, with PrFeGe at 1.54 Å beneath it as cut", "PrFeGe, with 2 Ge at 1.55 Å beneath it as cut"]}, "method": {"name": "r²SCAN on a slab", "program": "our DFT code", "known_error": "In our r²SCAN tests on four faces of Fe and Ni, work functions were 0.25 to 1.0 eV too low, and Fe's mean surface energy matched measurement; other magnets' are untested."}, "notes": ["The slab was started in the crystal's magnetic order, and no other was tried at the face.", "The surface stress is rough: in our test on one face of a metal, it went from 0.8 to 1.9 N/m with the mesh and the thickness.", "The moments are sizes, for each element's outermost atoms, however deep those lie. Each is within a sphere whose radius is about 0.4 of its atom's shortest bond, so a change in that bond at the face changes the value by that alone.", "The cut breaks 19.6 Pr–Ge (3.15 to 3.36 Å), 6.5 Fe–Ge (2.35 Å), 6.5 Ge–Ge (2.82 Å) and 6.5 Pr–Fe (3.52 Å) bonds per nm², for the two new faces together.", "The slab's two sides differ, so its energy and stress are their means, and any pair of numbers is in the order of the terminations.", "The slab is bare and stoichiometric. A learned potential (PET-OMat) chose its cut and starting positions, from which r²SCAN relaxed it, with its middle held. A reconstruction may have been missed, and no other thickness was tried.", "The remaining notes are on the crystal's structure and ground state.", "Pr is calculated as trivalent, with its 4f electrons held in the core, so their moment and levels are left out. Its PAW file is pslibrary's, regenerated with an added f projector that was set by agreement with VASP.", "r²SCAN puts the magnetic metals Cr, Fe and Co too low in energy beside many of their compounds, so one that has been made can seem unstable, most of all where that element is among its competing phases.", "r²SCAN can give a metal moments that are too large, or that the real one lacks, and can choose the wrong order."], "caution": "The crystal's structure or ground state is in some doubt; see the notes after the results.", "values": {"mean_surface_energy_J_per_m2": 1.08, "work_function_eV": [4.41, 3.61], "mean_tensile_surface_stress_averaged_over_directions_N_per_m": 0.0, "outer_atoms_move_out_from_slab_middle_A": [{"Ge": -0.23}, {"Ge": 0.21, "Fe": -0.15, "Pr": -0.22}], "moment_within_spheres_of_topmost_atoms_μB": [{"Fe": 1.92}, {"Fe": 2.5}], "their_moment_within_spheres_in_the_crystal_μB": [{"Fe": 1.55}, {"Fe": 1.55}]}, "structure": {"cell": {"a": 4.368, "c": 9.894}, "sites": [["Pr", "2a", 0, 0, 0], ["Fe", "2a", 0, 0, 0.3301], ["Ge", "2a", 0, 0, 0.5616], ["Ge", "4b", 0, 0.5, 0.2413]], "relaxed_in": "r²SCAN", "starting_structure": "a calculated one from the Materials Project", "slab": {"atoms": 20, "thickness_A": 12.4, "surface_cell": {"a": 5.83, "b": 5.83, "gamma": 116.0}}}, "ground_state": {"method": "r²SCAN", "program": "our DFT code", "energy_above_hull_meV_per_atom": 56, "magnetic_order_without_4f_moments": "ferromagnetic"}, "notes_on_the_results": {"notes": ["Another cut of this face gives 1.09 J/m².", "The remaining notes are on the crystal's structure and ground state.", "Learned potentials relaxed some other structures of this formula and put them higher, and DFT didn't calculate them, so one may still be lower."]}, "run_times": {"this_property": ["The learned potential PET-OMat, first guess at the structure, which DFT may not use (5 atoms): 8 s on 4 vCPUs (Intel Xeon).", "The learned potential PET-OMat, screening and relaxations of candidate slabs, 4 runs (at most 96 atoms): from 28 s (1 face) to 2.3 min (12 faces) on 16 vCPUs, summing to 4.1 min.", "Our DFT code, r²SCAN relaxation in a fixed cell, 5 runs (spin-polarised, cell with vacuum): from 36 s (15 atoms, 81 k-points, 5 steps) to 3.7 min (30 atoms, 35 k-points, 7 steps) on 16 vCPUs (AMD EPYC), summing to 9.4 min.", "Our DFT code, r²SCAN single point, 7 runs (spin-polarised): from 36 s (15 atoms, 169 k-points, cell with vacuum) to 4.3 min (30 atoms, 70 k-points, cell with vacuum) on 16 vCPUs (AMD EPYC), summing to 13 min.", "Our DFT code, r²SCAN single point (5 atoms, 2,100 k-points, spin-polarised): 2.2 min on 4 vCPUs (AMD EPYC).", "Our DFT code, r²SCAN single point (5 atoms, 2,366 k-points, spin-polarised): 2.7 min on 4 vCPUs (Intel Xeon 6975P-C).", "Our DFT code, r²SCAN single point (10 atoms, 1,190 k-points, spin-polarised): 9 s on one H100 GPU.", "Together these used 7.5 vCPU-hours and 9 s of an H100.", "These runs were for 5 cuts of its faces together."]}}